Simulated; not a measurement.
{"formula": "Ba2GdNbO6", "space_group": "Fm-3m", "property": "Mössbauer parameters", "of": {"nucleus": "155Gd"}, "method": {"name": "r²SCAN", "program": "dft", "known_error": "In our tests its isomer shifts missed 17 measured ones by 0.02 mm/s on average, of a range of 0.7."}, "notes": ["The parameters are for atoms at rest. Velocities are for the γ ray of 86.5 keV.", "The isomer shift is against a source in SmPd₃, from the density at the nucleus by a straight line that is fitted to the measured shifts of 17 sites. Thirteen of those sites are in closely related silicides, and none is in an oxide.", "The remaining notes are on the crystal's structure and ground state.", "A measured crystal that otherwise matches it is reported with a distortion to a lower symmetry, which the calculated one lacks.", "In a wide-gap oxide of Ti, V, Nb, Ta, Mo or W, the gap in r²SCAN is typically 0 to 15% below the measured edge of absorption, by our tests.", "r²SCAN can choose the wrong magnetic order, or give one to a crystal that really has none."], "caution": "The crystal's structure or ground state is in some doubt; see the notes after the results.", "values": {"sites": {"Gd": {"isomer_shift_mm_per_s": 0.43, "quadrupole_coupling_mm_per_s": 0}}}, "structure": {"cell": {"a": 8.521}, "sites": [["Ba", "8c", 0.25, 0.25, 0.25], ["Gd", "4a", 0, 0, 0], ["Nb", "4b", 0.5, 0.5, 0.5], ["O", "24e", 0.2659, 0, 0]], "relaxed_in": "r²SCAN", "starting_structure": "a calculated one from the Materials Project"}, "ground_state": {"method": "r²SCAN", "program": "dft", "energy_above_hull_meV_per_atom": 5, "magnetic_order": "ferromagnetic", "kind_of_order_is_decided_in_this_method": false}, "notes_on_the_results": {"notes": ["No hyperfine field is given, since in our tests at Eu and Gd its contact part was 3 to 8 times the whole measured field.", "The remaining notes are on the crystal's structure and ground state.", "The crystal lies 5 meV per atom above another structure of this formula, a measured one (COD 1528500) in space group I4/m.", "The magnetic order is undecided, since the lowest states are too close to rank with confidence.", "The gap depends on the order: in r²SCAN and on the same k-points, another state, with opposed spins and no net moment, has a gap that is 0.23 eV wider."]}, "run_times": {"this_property": ["r²SCAN single point with electric field gradients (10 atoms, 6×6×6 k-mesh, spin-polarised): 13 s on 4 vCPUs (AMD EPYC)."]}}